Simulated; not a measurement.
{"material": "amorphous Si₀.₈Ga₀.₂O₁.₉ on monolayer WS₂", "family": "amorphous insulators on monolayer channels", "design": {"channel": "WS2", "host": "Si", "guest": "Ga", "share": 0.2, "nitrogen": 0}, "what": "one periodic stack of amorphous Si₀.₈Ga₀.₂O₁.₉ and monolayer WS₂, with two interfaces", "formula": "Ga8W12H8O80S24Si32", "method": "A stack is periodic, with one perfect trigonal prismatic sheet of 12 formula units between the two faces of a film of the insulator. The film was melted and quenched alone by the learned potential PET-MAD, with every mass set to 25 u, and four hydrogens on each face, which extra anions balance (two H₂O in an oxide). Restraints kept it within 21 Å, the anions apart, and each hydrogen on an anion near its face. That potential, with D3's dispersion, laid the sheet on the film and set the stack's height. Then r²SCAN+rVV10 relaxed its atoms for up to about eight steps at Γ, and r²SCAN at one other k-point lined up the sheet and the film's middle by the potentials at their atoms. The insulator's edges are medians over 6 cells of the glass alone, which PET-MAD quenched and r²SCAN relaxed. They are from PBE0 with 1/ε∞ of exact exchange, in one snapshot of PET-MAD's zero-point and 300 K vibrations. The sheet is cut from the 2H crystal, as r²SCAN+rVV10 relaxes that. Its edges are the free sheet's in HSE06, each moved as spin–orbit coupling moves r²SCAN's. The code is our DFT code, but for the crystal, the spin–orbit shifts and the glass's ε∞, which are VASP's.", "check_against_measurements": {"summary": "This method failed its check, against 20 barriers for holes by photoemission on MoS₂ and WS₂ of one or more layers. A change of insulator was 1.31 eV off (root mean square), where 0.5 was allowed and predicting no change gives 1.28. The values were 1.0 eV off, and the worst, one each of TiO₂ and ZnO, 2.5 eV. Three changes of channel on silica were 0.95 eV off, against 0.57. Six conduction edges by internal photoemission were from 0.4 eV too low to 1.4 eV too high. These figures are from before hydrogen was tethered to the anions in the melt. The channel's gap, which the barrier for electrons subtracts, is unchecked, as are the density, the permittivity and the bonds.", "properties": {}}, "caveats": ["The barriers rest on the dipoles of the film's faces, which the potential and the assumed amount of hydrogen set, and the standard errors leave that out. The potential feels no long-range field, and nothing keeps a film unpolarised. So a stack's barriers are for the film's middle, between faces whose own can differ by 2 eV. An insulator that is grown on a sheet may meet it quite differently, and its screening of the sheet's gap isn't included.", "A stack has a gap if r²SCAN gives it over 0.3 eV at its one k-point. The others are averaged in, and the mean is unsound if they are the majority.", "By our own rule, a cell is partly crystallised if its cations' strongest Bragg peak is over half a perfect crystal's. Glassy ones have 0.15 to 0.4 of it, and some lie between.", "The hybrid's gaps of these glasses can miss those of real films by about 2 eV either way. Silica's is 9.9 eV against a measured 8.9 (Afanas'ev and Stesmans, 2000).", "The quick quench leaves defects in some films, such as molecules of water, or silicon with under four anions."], "against_photoemission": "This very pair wasn't compared. In the check's SiO₂ on monolayer WS₂, the barrier for holes is 0.97 eV above one group's measured value. In the check's SiO₂ on multilayer WS₂, the insulator's conduction edge over the channel's valence edge is 0.59 eV above one group's measured value, and the barrier for holes is 0.85 eV above one group's measured value. This design may miss by another amount.", "this_stack": {"electron_barrier_ev": 1.869, "hole_barrier_ev": 4.261, "r2scan_gap_at_one_k_point_ev": 2.5}, "mean_of_all_stacks": {"electron_barrier_ev": 1.771, "hole_barrier_ev": 4.358, "percent_with_a_gap": 93.75}, "partly_crystallised": false, "strongest_bragg_peak_of_the_cations": 0.216, "closest_pair_across_without_hydrogen": {"atoms": "S–O", "angstrom": 2.99}, "hydrogens_on_no_anion": 0, "oxygens_with_two_or_more_hydrogens": 1, "silicons_with_under_four_anions": 0, "quench_ps": 13.8, "structure_from_learned_potential": {"lattice_angstrom": [[10.97, 0.0, 0.0], [-5.485, 9.5, 0.0], [0.0, 0.0, 27.171]], "sites_fractional": [["W", 0.1722, 0.6666, 0.0501], ["S", 0.8393, 0.3341, 0.9923], ["S", 0.838, 0.3327, 0.1074], ["W", 0.3391, 0.9999, 0.0499], ["S", 0.0059, 0.6671, 0.9927], ["S", 0.0057, 0.667, 0.1078], ["W", 0.172, 0.1665, 0.0502], ["S", 0.8391, 0.8333, 0.9929], ["S", 0.8393, 0.8346, 0.108], ["W", 0.3383, 0.5001, 0.0503], ["S", 0.006, 0.167, 0.9927], ["S", 0.0054, 0.1669, 0.1075], ["W", 0.5049, 0.8331, 0.05], ["S", 0.1726, 0.5002, 0.9926], ["S", 0.172, 0.5004, 0.1078], ["W", 0.5061, 0.3333, 0.0502], ["S", 0.1724, 0.0003, 0.9927], ["S", 0.1732, 0.0009, 0.1076], ["W", 0.6731, 0.6667, 0.0506], ["S", 0.3392, 0.3331, 0.9929], ["S", 0.3388, 0.3334, 0.1073], ["W", 0.8392, 0.9999, 0.0501], ["S", 0.5061, 0.6661, 0.9935], ["S", 0.5058, 0.6673, 0.1077], ["W", 0.6725, 0.1671, 0.0494], ["S", 0.3387, 0.8334, 0.9925], ["S", 0.3391, 0.834, 0.1075], ["W", 0.8393, 0.5003, 0.0502], ["S", 0.505, 0.1672, 0.9926], ["S", 0.5068, 0.166, 0.1069], ["W", 0.0055, 0.8333, 0.0504], ["S", 0.6722, 0.4998, 0.9929], ["S", 0.6721, 0.4994, 0.1079], ["W", 0.0057, 0.334, 0.0501], ["S", 0.6724, 0.9995, 0.9925], ["S", 0.6721, 0.0006, 0.1068], ["O", 0.3887, 0.1016, 0.4345], ["O", 0.3616, 0.327, 0.2801], ["Si", 0.5325, 0.2861, 0.5963], ["O", 0.6804, 0.111, 0.3171], ["O", 0.7412, 0.8512, 0.578], ["Ga", 0.8121, 0.0949, 0.3525], ["O", 0.8335, 0.0303, 0.6886], ["Si", 0.4447, 0.745, 0.6286], ["Si", 0.1155, 0.202, 0.475], ["O", 0.3935, 0.031, 0.7112], ["O", 0.4751, 0.3068, 0.5437], ["Si", 0.3618, 0.6124, 0.3786], ["O", 0.9272, 0.7121, 0.4022], ["O", 0.8645, 0.9205, 0.4163], ["Si", 0.9471, 0.1381, 0.6492], ["O", 0.1912, 0.5216, 0.3855], ["Si", 0.556, 0.1355, 0.3346], ["O", 0.6612, 0.2551, 0.5904], ["O", 0.2555, 0.2904, 0.7582], ["O", 0.8106, 0.5167, 0.7547], ["O", 0.0842, 0.2529, 0.6794], ["O", 0.496, 0.6329, 0.6415], ["O", 0.4727, 0.782, 0.5698], ["Si", 0.6431, 0.4403, 0.7461], ["O", 0.407, 0.1516, 0.6243], ["O", 0.6814, 0.6618, 0.4367], ["Si", 0.303, 0.8273, 0.3563], ["Si", 0.3037, 0.0434, 0.666], ["Ga", 0.7823, 0.7609, 0.7215], ["O", 0.6192, 0.2555, 0.3818], ["O", 0.156, 0.0998, 0.4454], ["O", 0.6831, 0.0474, 0.5493], ["O", 0.0594, 0.6554, 0.5952], ["O", 0.1632, 0.9817, 0.3646], ["O", 0.3265, 0.4068, 0.8443], ["Si", 0.9742, 0.6528, 0.7448], ["O", 0.8256, 0.5607, 0.5399], ["O", 0.2571, 0.3118, 0.5053], ["O", 0.649, 0.0783, 0.725], ["O", 0.4938, 0.367, 0.4519], ["O", 0.5969, 0.2908, 0.7196], ["O", 0.6138, 0.9414, 0.8244], ["Ga", 0.8062, 0.2949, 0.4166], ["O", 0.222, 0.7759, 0.4077], ["O", 0.7064, 0.713, 0.7935], ["Si", 0.8381, 0.855, 0.299], ["O", 0.9833, 0.0399, 0.6151], ["O", 0.8781, 0.3125, 0.5335], ["Si", 0.5137, 0.5031, 0.6595], ["O", 0.3586, 0.3803, 0.6727], ["O", 0.198, 0.8089, 0.3107], ["O", 0.581, 0.4358, 0.6235], ["Si", 0.6322, 0.8823, 0.5508], ["O", 0.075, 0.7285, 0.5014], ["Si", 0.5631, 0.674, 0.4665], ["O", 0.3427, 0.8822, 0.8344], ["O", 0.2088, 0.105, 0.6879], ["O", 0.5133, 0.2019, 0.2898], ["Si", 0.3197, 0.3478, 0.3348], ["O", 0.9496, 0.7857, 0.7444], ["Si", 0.147, 0.7182, 0.6453], ["Si", 0.4281, 0.3844, 0.5039], ["O", 0.669, 0.2754, 0.4694], ["Si", 0.5074, 0.9981, 0.8372], ["O", 0.2069, 0.8871, 0.6452], ["O", 0.1532, 0.2976, 0.3385], ["O", 0.9242, 0.4724, 0.4434], ["O", 0.7619, 0.1022, 0.4194], ["O", 0.9682, 0.1074, 0.5034], ["O", 0.9279, 0.3028, 0.3633], ["Si", 0.3523, 0.5633, 0.8493], ["Si", 0.1421, 0.9209, 0.3084], ["O", 0.6426, 0.8228, 0.7306], ["O", 0.8813, 0.0146, 0.3148], ["O", 0.5273, 0.4033, 0.7895], ["O", 0.5254, 0.1209, 0.7977], ["O", 0.0464, 0.643, 0.6927], ["O", 0.7543, 0.7455, 0.3438], ["O", 0.746, 0.8067, 0.2493], ["Si", 0.3812, 0.1968, 0.2612], ["O", 0.5567, 0.8966, 0.6534], ["O", 0.6203, 0.5504, 0.7088], ["O", 0.4974, 0.555, 0.5095], ["O", 0.5495, 0.0779, 0.8902], ["O", 0.7075, 0.028, 0.2218], ["Si", 0.2582, 0.1002, 0.4037], ["Si", 0.8803, 0.8702, 0.6067], ["O", 0.4096, 0.5105, 0.3518], ["Si", 0.0895, 0.355, 0.3805], ["Ga", 0.582, 0.7801, 0.7975], ["O", 0.071, 0.6507, 0.7885], ["O", 0.2209, 0.5773, 0.8678], ["O", 0.8658, 0.2055, 0.6204], ["Si", 0.6677, 0.9591, 0.6984], ["O", 0.2401, 0.0492, 0.2715], ["O", 0.3895, 0.6507, 0.7962], ["O", 0.3906, 0.7455, 0.3455], ["Ga", 0.8204, 0.0076, 0.4622], ["Si", 0.9828, 0.6938, 0.5507], ["O", 0.4247, 0.9941, 0.3549], ["O", 0.5044, 0.6609, 0.8772], ["O", 0.4398, 0.6621, 0.4314], ["Si", 0.8133, 0.7602, 0.3999], ["Si", 0.535, 0.2498, 0.4358], ["O", 0.4199, 0.2187, 0.2035], ["Si", 0.5406, 0.131, 0.7385], ["Si", 0.7737, 0.206, 0.5738], ["Ga", 0.8286, 0.4277, 0.5039], ["O", 0.3442, 0.246, 0.3718], ["Si", 0.2244, 0.2559, 0.7003], ["Ga", 0.0492, 0.6815, 0.4368], ["O", 0.8218, 0.7784, 0.6556], ["O", 0.0825, 0.2893, 0.4339], ["O", 0.2849, 0.6946, 0.6448], ["Ga", 0.2289, 0.7015, 0.8206], ["Si", 0.3589, 0.3159, 0.8049], ["O", 0.9643, 0.8235, 0.5699], ["O", 0.641, 0.8402, 0.4915], ["O", 0.9835, 0.8513, 0.2902], ["O", 0.3159, 0.171, 0.8326], ["H", 0.7244, 0.8762, 0.2357], ["H", 0.3849, 0.2686, 0.1843], ["H", 0.6365, 0.0276, 0.2009], ["H", 0.6961, 0.0613, 0.2538], ["H", 0.763, 0.7129, 0.8204], ["H", 0.5998, 0.0489, 0.9118], ["H", 0.3626, 0.1207, 0.8221], ["H", 0.5142, 0.6627, 0.9127]]}, "structure_after_r2scan": {"lattice_angstrom": [[10.97, 0.0, 0.0], [-5.485, 9.5, 0.0], [0.0, 0.0, 27.171]], "sites_fractional": [["W", 0.1817, 0.6728, 0.0472], ["S", 0.8488, 0.3402, 0.9892], ["S", 0.8479, 0.339, 0.1049], ["W", 0.3484, 0.0064, 0.047], ["S", 0.0151, 0.6728, 0.9895], ["S", 0.015, 0.6728, 0.105], ["W", 0.1812, 0.1723, 0.0473], ["S", 0.8484, 0.8391, 0.9895], ["S", 0.8488, 0.8399, 0.1053], ["W", 0.3474, 0.5059, 0.0476], ["S", 0.0152, 0.1728, 0.9894], ["S", 0.0146, 0.1725, 0.1051], ["W", 0.5143, 0.8399, 0.0471], ["S", 0.1816, 0.5059, 0.9896], ["S", 0.1809, 0.506, 0.1052], ["W", 0.5153, 0.3398, 0.0476], ["S", 0.1815, 0.0062, 0.9894], ["S", 0.1818, 0.006, 0.105], ["W", 0.6825, 0.673, 0.0477], ["S", 0.3483, 0.3396, 0.9898], ["S", 0.3476, 0.3393, 0.105], ["W", 0.8487, 0.006, 0.0472], ["S", 0.515, 0.6725, 0.9905], ["S", 0.515, 0.6736, 0.1051], ["W", 0.6817, 0.1734, 0.0467], ["S", 0.3477, 0.8394, 0.9892], ["S", 0.3483, 0.8399, 0.105], ["W", 0.8483, 0.5061, 0.0473], ["S", 0.5144, 0.1745, 0.9896], ["S", 0.516, 0.1722, 0.1047], ["W", 0.015, 0.8396, 0.0473], ["S", 0.6814, 0.5062, 0.9897], ["S", 0.6822, 0.5064, 0.1054], ["W", 0.0149, 0.3394, 0.0473], ["S", 0.682, 0.0059, 0.9894], ["S", 0.6814, 0.0065, 0.1043], ["O", 0.3855, 0.0995, 0.4358], ["O", 0.359, 0.3234, 0.2811], ["Si", 0.5311, 0.2849, 0.5969], ["O", 0.6768, 0.1055, 0.3195], ["O", 0.7368, 0.8483, 0.5791], ["Ga", 0.8101, 0.092, 0.3546], ["O", 0.8319, 0.029, 0.6896], ["Si", 0.4425, 0.7441, 0.6301], ["Si", 0.1119, 0.1981, 0.476], ["O", 0.3918, 0.0278, 0.7121], ["O", 0.4703, 0.3039, 0.5447], ["Si", 0.3579, 0.6091, 0.3798], ["O", 0.9274, 0.716, 0.4045], ["O", 0.8585, 0.9214, 0.4172], ["Si", 0.9443, 0.1355, 0.6497], ["O", 0.1876, 0.518, 0.3876], ["Si", 0.5528, 0.1318, 0.3357], ["O", 0.6598, 0.2541, 0.5903], ["O", 0.2551, 0.2943, 0.7576], ["O", 0.807, 0.5152, 0.7553], ["O", 0.0823, 0.2511, 0.6793], ["O", 0.4936, 0.6314, 0.6423], ["O", 0.4695, 0.7816, 0.5713], ["Si", 0.6392, 0.4385, 0.747], ["O", 0.4074, 0.1504, 0.6255], ["O", 0.6802, 0.6613, 0.4383], ["Si", 0.2993, 0.8249, 0.3578], ["Si", 0.3027, 0.0421, 0.6669], ["Ga", 0.7783, 0.7591, 0.7229], ["O", 0.6151, 0.2523, 0.3828], ["O", 0.1524, 0.0957, 0.4467], ["O", 0.6813, 0.0456, 0.5495], ["O", 0.0563, 0.6524, 0.5969], ["O", 0.1593, 0.9794, 0.3656], ["O", 0.3227, 0.4043, 0.8445], ["Si", 0.9706, 0.652, 0.7459], ["O", 0.8213, 0.5551, 0.542], ["O", 0.2541, 0.3106, 0.5055], ["O", 0.6494, 0.0804, 0.7252], ["O", 0.4901, 0.3648, 0.4527], ["O", 0.592, 0.2892, 0.72], ["O", 0.6119, 0.9401, 0.8238], ["Ga", 0.8026, 0.2939, 0.417], ["O", 0.219, 0.7741, 0.4093], ["O", 0.7041, 0.7092, 0.7946], ["Si", 0.8365, 0.855, 0.3005], ["O", 0.9793, 0.036, 0.6159], ["O", 0.8765, 0.3097, 0.5334], ["Si", 0.512, 0.5015, 0.6598], ["O", 0.3564, 0.3769, 0.6714], ["O", 0.194, 0.8055, 0.3122], ["O", 0.5811, 0.4355, 0.624], ["Si", 0.6285, 0.88, 0.5517], ["O", 0.0698, 0.7221, 0.503], ["Si", 0.5606, 0.6721, 0.4677], ["O", 0.3404, 0.8813, 0.8333], ["O", 0.2085, 0.1043, 0.689], ["O", 0.5108, 0.1982, 0.2907], ["Si", 0.3162, 0.3447, 0.3355], ["O", 0.9461, 0.7849, 0.7452], ["Si", 0.1449, 0.7174, 0.6467], ["Si", 0.4249, 0.3822, 0.5047], ["O", 0.6662, 0.2747, 0.4703], ["Si", 0.5053, 0.9957, 0.8373], ["O", 0.2046, 0.8864, 0.6458], ["O", 0.15, 0.2957, 0.3392], ["O", 0.9204, 0.4716, 0.4438], ["O", 0.7588, 0.1023, 0.4215], ["O", 0.9655, 0.1041, 0.5051], ["O", 0.9244, 0.3002, 0.3644], ["Si", 0.3487, 0.561, 0.8481], ["Si", 0.1395, 0.9188, 0.3094], ["O", 0.6409, 0.8223, 0.7322], ["O", 0.8831, 0.015, 0.317], ["O", 0.5238, 0.4007, 0.7904], ["O", 0.5241, 0.1202, 0.7982], ["O", 0.0453, 0.6432, 0.6943], ["O", 0.753, 0.7451, 0.3453], ["O", 0.7418, 0.8072, 0.2516], ["Si", 0.3795, 0.1941, 0.2618], ["O", 0.5551, 0.8949, 0.655], ["O", 0.6156, 0.5478, 0.7097], ["O", 0.4951, 0.553, 0.5106], ["O", 0.5432, 0.069, 0.8912], ["O", 0.7054, 0.0262, 0.2233], ["Si", 0.255, 0.0977, 0.4048], ["Si", 0.8756, 0.8663, 0.6079], ["O", 0.4056, 0.5075, 0.3528], ["Si", 0.0858, 0.3515, 0.3814], ["Ga", 0.5788, 0.7753, 0.7995], ["O", 0.0656, 0.6495, 0.7902], ["O", 0.2197, 0.5767, 0.8679], ["O", 0.8628, 0.2023, 0.6206], ["Si", 0.6664, 0.9583, 0.7], ["O", 0.2388, 0.0464, 0.2726], ["O", 0.385, 0.6468, 0.7947], ["O", 0.3862, 0.7424, 0.3468], ["Ga", 0.8167, 0.0083, 0.4641], ["Si", 0.9783, 0.689, 0.5525], ["O", 0.4205, 0.9916, 0.3564], ["O", 0.5048, 0.6615, 0.8737], ["O", 0.4375, 0.6594, 0.4323], ["Si", 0.8116, 0.7613, 0.4014], ["Si", 0.5318, 0.2475, 0.4368], ["O", 0.4175, 0.2152, 0.2042], ["Si", 0.5389, 0.1301, 0.7392], ["Si", 0.7721, 0.2045, 0.5739], ["Ga", 0.8267, 0.4259, 0.5045], ["O", 0.3405, 0.2435, 0.3729], ["Si", 0.2229, 0.2554, 0.7002], ["Ga", 0.0461, 0.6789, 0.4381], ["O", 0.8164, 0.7749, 0.6568], ["O", 0.0767, 0.2829, 0.4344], ["O", 0.2831, 0.6942, 0.6466], ["Ga", 0.225, 0.7002, 0.8212], ["Si", 0.3549, 0.314, 0.8049], ["O", 0.9589, 0.8185, 0.5712], ["O", 0.6364, 0.8375, 0.4926], ["O", 0.9808, 0.8493, 0.2911], ["O", 0.3073, 0.1658, 0.8309], ["H", 0.7218, 0.8776, 0.2375], ["H", 0.3883, 0.2701, 0.185], ["H", 0.6313, 0.0189, 0.2024], ["H", 0.6927, 0.0609, 0.2548], ["H", 0.7646, 0.7144, 0.8211], ["H", 0.6248, 0.0746, 0.9066], ["H", 0.3529, 0.1141, 0.8211], ["H", 0.5193, 0.6762, 0.909]]}, "definitions": "The barrier for holes is the channel's valence edge less the insulator's, and that for electrons is the insulator's conduction edge less the channel's. By our own rule, the glass's valence edge passes over one filled level for every 20 anions, which in oxides usually puts it 0.2 to 0.7 eV under the highest, and with nitrogen can put it further. Its conduction edge passes over up to as many empty levels that are spread over fewer than ten atoms.", "run_times": ["r²SCAN and HSE06 on the channel in our DFT code, 2 runs (3 to 12 atoms): 22 to 28 s each on 16 vCPUs (AMD EPYC, Intel Xeon).", "melt, quench and vibrations of the glass with PET-MAD, 6 runs (116 atoms): 928 to 2,333 s each on 4 vCPUs (AMD EPYC, Intel Xeon).", "r²SCAN relaxation of the glass in our DFT code, 6 runs (116 atoms): 116 to 770 s each on 16 vCPUs (AMD EPYC, Intel Xeon).", "levels of the glass in our DFT code, once with HSE06 and twice with dielectric-dependent PBE0, 6 runs (116 atoms): 387 to 1,150 s each on 16 vCPUs (AMD EPYC, Intel Xeon).", "melt and quench of the film with PET-MAD, 16 runs (128 atoms): 1,965 to 2,548 s each on 4 vCPUs (AMD EPYC).", "relaxation of the sheet on the film with PET-MAD and D3, 16 runs (164 atoms): 379 to 715 s each on 4 vCPUs (AMD EPYC).", "r²SCAN+rVV10 relaxation of the stack in our DFT code, 16 runs (164 atoms): 47 to 336 s each on 16 vCPUs (AMD EPYC, Intel Xeon)."]}